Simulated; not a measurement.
{"formula": "GaN", "space_group": "F-43m", "property": "lattice thermal conductivity", "of": {"temperature_K": 600}, "method": {"name": "the phonons' Boltzmann equation with three-phonon, four-phonon and isotope scattering, and wave-like tunnelling between branches, on forces from r²SCAN", "program": "The DFT code, phono3py 4.13 and FourPhonon 1.3, with our own scripts for the force constants", "known_error": "In our test of r²SCAN near 300 K on 44 crystals that are bonded in three dimensions, it lay typically 13% above single crystals' measured values and 50% above polycrystals', and one in ten was off by a factor of 2."}, "notes": ["The conductivity is a mean over directions, for the perfect lattice as it is at 0 K, whether or not that survives to this temperature.", "The force constants were fitted to the forces in 76 randomly displaced supercells, with Born charges found by perturbation theory with r²SCAN.", "The strongest bonds set the cubic forces' share, which says little of a loosely held atom.", "The carriers' medians are weighted by the heat that each mode carries, and that of the free path needn't be the product of the other two. These medians follow whichever modes still carry the heat, so more scattering can raise them.", "Branches are counted from the lowest at each wavevector.", "The phonons' mesh has 9,261 wavevectors, and a listed mode's share of the heat is that of all its equivalent wavevectors together. The modes nearest Γ also stand for the longer waves that the mesh misses, so their shares, and those of the lowest frequencies, depend on the mesh. The four-phonon rates are sampled at random, so the lifetime and share of a mode that is scattered mostly that way can be far off.", "Tunnelling between branches is in the conductivity, and is left out of the shares of the heat and of the medians. Tunnelling isn't calculated again for any figure in grains, with one isotope or without four-phonon scattering.", "The grains' walls are taken to scatter every phonon.", "Wavevectors q are in the reciprocal axes of the conventional cell.", "The remaining notes are on the crystal's structure and ground state.", "The gap in r²SCAN is typically 20 to 30% too narrow, by our tests."], "structure": {"cell": {"a": 4.498}, "sites": [["Ga", "4a", 0, 0, 0], ["N", "4c", 0.25, 0.25, 0.25]], "relaxed_in": "r²SCAN", "starting_structure": "a calculated one from the Open Quantum Materials Database"}, "values": {"conductivity_W_per_m_K": 100, "isotopically_pure_conductivity_W_per_m_K": 120, "conductivity_in_100_nm_grains_W_per_m_K": 47, "lattice_thermal_diffusivity_mm2_per_s": 31, "isochoric_heat_capacity_MJ_per_m3_K": 3.29, "heat_carriers": {"median_free_path_nm": 110, "median_speed_km_per_s": 3.9, "median_lifetime_ps": 22, "percent_of_heat_capacity_that_carries_half_the_heat": 3.5}, "frequency_below_which_heat_is_carried_cm-1": {"50%": 161, "90%": 230}, "percent_of_heat_by_frequency_cm-1": {"0 to 50": 12, "50 to 100": 18, "100 to 150": 15, "150 to 200": 28, "200 to 250": 22, "250 to 300": 3, "over 300": 2}, "percent_of_heat_by_branch": {"1": 25, "2": 38, "3": 35, "4": 0, "5": 1, "6": 0}, "modes_that_carry_the_most_heat": [{"branch": 3, "at": "q = (2/21, 0, 0)", "equivalent_wavevectors": 6, "frequency_cm-1": 49, "speed_km_per_s": 6.9, "lifetime_ps": 310, "percent_of_heat": 2.9}, {"branch": 3, "at": "q = (1/21, 1/21, 1/21)", "equivalent_wavevectors": 8, "frequency_cm-1": 51, "speed_km_per_s": 8.3, "lifetime_ps": 99, "percent_of_heat": 1.9}, {"branch": 3, "at": "q = (1/7, 1/21, 1/21)", "equivalent_wavevectors": 24, "frequency_cm-1": 88, "speed_km_per_s": 7.7, "lifetime_ps": 52, "percent_of_heat": 1.8}, {"branch": 2, "at": "q = (1/21, 1/21, 1/21)", "equivalent_wavevectors": 8, "frequency_cm-1": 24, "speed_km_per_s": 3.9, "lifetime_ps": 430, "percent_of_heat": 1.8}, {"branch": 1, "at": "q = (1/21, 1/21, 1/21)", "equivalent_wavevectors": 8, "frequency_cm-1": 24, "speed_km_per_s": 3.9, "lifetime_ps": 430, "percent_of_heat": 1.8}, {"branch": 2, "at": "q = (2/21, 0, 0)", "equivalent_wavevectors": 6, "frequency_cm-1": 34, "speed_km_per_s": 4.8, "lifetime_ps": 370, "percent_of_heat": 1.7}, {"branch": 1, "at": "q = (2/21, 0, 0)", "equivalent_wavevectors": 6, "frequency_cm-1": 34, "speed_km_per_s": 4.8, "lifetime_ps": 370, "percent_of_heat": 1.7}, {"branch": 2, "at": "q = (1/7, 1/21, 1/21)", "equivalent_wavevectors": 24, "frequency_cm-1": 53, "speed_km_per_s": 4.5, "lifetime_ps": 130, "percent_of_heat": 1.6}], "heat_capacity_weighted_anharmonic_linewidth_percent_of_frequency": 0.42, "cubic_forces_at_classical_thermal_displacements_percent_of_harmonic": 21, "four_phonon_percent_of_heat_carrying_phonons_scattering": 18, "tunnelling_percent_of_conductivity": 1}, "ground_state": {"method": "r²SCAN", "program": "dft", "energy_above_hull_meV_per_atom": 7, "magnetic_order": "none"}, "notes_on_the_results": {"notes": ["The conductivity would be 27% higher without four-phonon scattering, and 5% lower in the relaxation-time approximation.", "Our own correction for the longest sound waves, which phono3py's mesh samples poorly, gives 6% of the conductivity.", "A separate calculation of its harmonic spectrum, by frozen waves, found no imaginary mode at its own wavevectors.", "The remaining notes are on the crystal's structure and ground state.", "The crystal lies 7 meV per atom above another structure of this formula, one from the Materials Project in space group P6_3mc."]}, "run_times": {"this_property": ["Drawing of randomly displaced supercells: 1 s on 4 vCPUs (AMD EPYC).", "r²SCAN single point, 80 runs: from 3 s (16 atoms, 12 k-points) to 22 s (32 atoms, 12 k-points) on 4 vCPUs (AMD EPYC), summing to 12 min.", "r²SCAN DFPT permittivity and Born charges with their ground state (2 atoms, 9×9×9 k-mesh, 9×9×9 k-mesh for the density and further k-points of its own for the field's response): 8 s on 4 vCPUs (Intel Xeon Platinum 8488C).", "phono3py and FourPhonon, phonon Boltzmann transport with three-phonon scattering and randomly sampled four-phonon processes, after a fit of force constants to given forces (2 atoms, 9,261 three-phonon q-points): 1.8 min on 16 vCPUs (AMD EPYC).", "Together these used 77 vCPU-minutes."]}}